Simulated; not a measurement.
{"formula": "Ba2Se3S", "space_group": "P1", "property": "orbital make-up of the electronic states", "method": {"name": "r²SCAN+rVV10, with Löwdin's projections of the states", "program": "our DFT code", "known_error": "In our tests on 61 crystals, our DFT code and VASP agreed within 0.05 eV on a centre and 1 point on a share nine times in ten, but another choice of orbitals often changes a share by 10 to 60% of itself, and typically moves a centre by 0.1 eV, or by 0.3 for an early metal's d and 0.7 for a metal's p."}, "notes": ["Our DFT code projects the states on free atoms' orbitals, made orthogonal by Löwdin's method, and our own script averages over energy, so counts and shares are approximate.", "A shell's centre is the mean energy of the middle 80% of its filled states, over all its element's atoms, and its marks are the means around their 10% and 90% points. Its count includes its share of the bonds, so a formally empty shell has one too.", "Energies are from the valence-band top, and states are counted down to −17 eV. A shell may have gaps between its marks, so its centre is a mean and needn't be a level. Weight in a distant band can pull a mark far out, and the centre too.", "The shares of the highest filled and the lowest empty state are means over any states that are degenerate with them. Those within 0.3 eV can differ, since a flatter band nearby can outweigh that state.", "The rest of the states lies in shells that aren't named, such as most elements' outer s, or in no orbital, as between the atoms. Most metals' empty p shells aren't projected on, so their neighbours' counts and shares take in part of that weight.", "The empty d shell of Ba is projected on for the shares, and not for the counts.", "The d shell of Ba is wide enough to take in part of the neighbours' states, so its weight in the filled states can be too high.", "These states are calculated without spin–orbit coupling, which would split Ba 5p and Se 4p.", "The remaining notes are on the crystal's structure and ground state.", "The gap in r²SCAN+rVV10 is typically 20 to 30% too narrow, by our tests."], "structure": {"cell": {"a": 4.877, "b": 5.402, "c": 8.501, "alpha": 85.95, "beta": 73.9, "gamma": 63.67}, "sites": [["Ba", "1a", 0, 0, 0], ["Ba", "1a", 0.2397, 0.4988, 0.4918], ["Se", "1a", 0.6194, 0.0321, 0.7171], ["Se", "1a", 0.6194, 0.4638, 0.7746], ["Se", "1a", 0.839, 0.5493, 0.2227], ["S", "1a", 0.3908, 0.9561, 0.2679]], "relaxed_in": "r²SCAN+rVV10", "starting_structure": "a calculated one from the Open Quantum Materials Database"}, "values": {"filled_shells": {"Ba 5p": {"electrons_per_atom": 6.0, "centre_eV": -12.4, "lower_mark_eV": -12.9, "upper_mark_eV": -11.7}, "Se 4p": {"electrons_per_atom": 4.8, "centre_eV": -2.1, "lower_mark_eV": -5.3, "upper_mark_eV": -0.5}, "S 3p": {"electrons_per_atom": 4.9, "centre_eV": -2.33, "lower_mark_eV": -5.2, "upper_mark_eV": -0.5}}, "shares_within_0.3_eV_of_the_valence_band_top_percent": {"Se 4p": 76, "S 3p": 14, "Ba 5d": 8, "the rest": 2}, "shares_within_0.3_eV_of_the_conduction_band_bottom_percent": {"Se 4p": 68, "Ba 5d": 10, "S 3p": 8, "the rest": 15}, "shares_of_the_highest_filled_state_percent": {"Se 4p": 86, "Ba 5d": 9, "S 3p": 3, "the rest": 1}, "shares_of_the_lowest_empty_state_percent": {"Se 4p": 74, "Ba 5d": 11, "the rest": 15}}, "ground_state": {"method": "r²SCAN+rVV10", "program": "our DFT code", "energy_above_hull_meV_per_atom": 24, "magnetic_order": "none"}, "notes_on_the_results": {"notes": ["The highest energy at which Ba 5p holds most of the states is −11.78 eV, and the next band begins 0.45 eV above that."]}, "run_times": {"this_property": ["Our DFT code, r²SCAN+rVV10 single point with density of states, 2 runs (6 atoms, 90 k-points, 1,092-point k-mesh for the density of states): 53 s each on 16 vCPUs (AMD EPYC).", "Of these, the runs added for the analysis of the shells (methods run: r²SCAN+rVV10) used 14 vCPU-minutes.", "Of these, the runs added for the analysis of the band edges (methods run: r²SCAN+rVV10) used 14 vCPU-minutes.", "A calculation may also rest on runs that weren't added for it."]}}